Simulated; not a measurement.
{"formula": "MgZn4S5", "space_group": "P3m1", "property": "point defect", "of": {"defect": "Al on Zn's site", "site": ["Zn", "1b", "1/3", "2/3", 0.7007]}, "method": {"name": "HSE06 supercell at one k-point, with the atoms held where r²SCAN left them after a search in PBEsol, and corrected for its size", "program": "VASP 6.6.1, with our DFT code for the band gap and the permittivities, and pydefect 0.10.1 for the correction", "known_error": "Twenty donors' levels were 0.13 eV from measured ones on average, but the eight deeper than 0.1 eV were 0.3 off and the worst 1.2."}, "notes": ["Only the nearest neighbours are listed, so longer bonds may be left out.", "The remaining notes are on the crystal's structure and ground state.", "The gap in r²SCAN is typically 20 to 30% too narrow, by our tests."], "caution": "Some of these results are doubtful; see the notes after them.", "structure": {"cell": {"a": 3.844, "c": 31.549}, "sites": [["Mg", "1a", 0, 0, 0], ["Mg", "1a", 0, 0, 0.2048], ["Zn", "1a", 0, 0, 0.4055], ["Zn", "1a", 0, 0, 0.6023], ["Zn", "1a", 0, 0, 0.7991], ["Zn", "1b", "1/3", "2/3", 0.1022], ["Zn", "1b", "1/3", "2/3", 0.3071], ["Zn", "1b", "1/3", "2/3", 0.5039], ["Zn", "1b", "1/3", "2/3", 0.7007], ["Zn", "1b", "1/3", "2/3", 0.8974], ["S", "1a", 0, 0, 0.1269], ["S", "1a", 0, 0, 0.3313], ["S", "1a", 0, 0, 0.5281], ["S", "1a", 0, 0, 0.725], ["S", "1a", 0, 0, 0.9221], ["S", "1b", "1/3", "2/3", 0.0283], ["S", "1b", "1/3", "2/3", 0.2331], ["S", "1b", "1/3", "2/3", 0.4297], ["S", "1b", "1/3", "2/3", 0.6266], ["S", "1b", "1/3", "2/3", 0.8233]], "relaxed_in": "r²SCAN", "starting_structure": "a calculated one from the Alexandria database"}, "values": {"host_band_gap_eV": 3.45, "stable_charges": [1, 0], "transition_levels": [{"charges": "+1/0", "above_valence_band_eV": 3.4, "below_conduction_band_eV": 0.05, "kind": "shallow donor"}]}, "ground_state": {"method": "r²SCAN", "program": "our DFT code", "energy_above_hull_meV_per_atom": 18, "magnetic_order": "none"}, "notes_on_the_results": {"notes": ["Charges from +1 to −1 were calculated, in a supercell of 180 atoms whose images lie 11.5 Å apart. There, at one mean-value k-point, away from Γ, VASP relaxed 14 defect structures with PBEsol, and then, with r²SCAN, the best at each charge that the defect held. A relaxation stops, often at its first step in the second functional, once it is predicted to gain under 4 meV more in the first or 8 meV in the second, and that gain is counted. One that runs out of steps may have up to 50 meV left. The size correction (after Kumagai and Oba) uses a static permittivity of 8.0 to 8.2 by axis. Of three sites it is on the one that is lowest at a charge of +1, by 0.01 and 0.03 eV in PBEsol. Its other charges were started only there, and on another site its levels may differ. Of the eight sites that Zn has, only three were calculated.", "VASP then ran HSE06 on two of the defect's structures and on the perfect cell, with the atoms held. Those are the states that were stable in r²SCAN or might become so, and the hybrid hasn't tested any other charge. The valence-band top is the perfect cell's highest level, moved by r²SCAN's step from its k-point to the true top, and the gap of 3.5 eV is HSE06's by our DFT code.", "As the Fermi level rises through the gap, the defect's charge goes from +1 to 0. (+1/0) is shallow: no deeper state of its electron was found, and a hydrogen-like model with a calculated band mass of 0.22 free-electron masses binds it by roughly 0.046 eV. No negative state was found to be stable in the gap.", "Counting from the valence-band top, the study from r²SCAN's energies, in the same gap, has (+1/0) shallow, about 0.046 eV from the conduction-band bottom by a hydrogen-like model.", "At a charge of +1, it has 4 S at 2.28 Å, where Zn had 4 S at 2.35 Å.", "A shallow level's depth isn't the hybrid's own, since the model takes its mass and permittivity from the study in r²SCAN. HSE06 often makes so wide a gap too narrow, by a few tenths of an eV or, in the widest, by over 2 eV, so levels may lie further from one edge or both than is given, and one just inside the true gap may be missed."]}, "run_times": {"this_property": ["Our DFT code, r²SCAN single point (20 atoms, 36 k-points): 17 s on 4 vCPUs (AMD EPYC).", "Our DFT code, HSE06 single point (20 atoms, 36 k-points): 94 s on 16 vCPUs (AMD EPYC).", "Our DFT code, r²SCAN single point with band energies (20 atoms, 64 k-points, bands at 4 k-points): 37 s on 4 vCPUs (AMD EPYC).", "Our DFT code, r²SCAN DFPT Γ-point phonons, permittivity and Born charges with their ground state (20 atoms, 49 k-points, further k-points of its own for the field's response): 2.1 min on 16 vCPUs (AMD EPYC).", "pydefect, finite-size charge corrections, 19 runs: 3 to 12 s each on 4 vCPUs, summing to 86 s.", "Its runs, timed or not, include those on the perfect crystal, and the semilocal search for the defect's structures."]}}